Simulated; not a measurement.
{"formula": "Ba3Ag3Zn", "space_group": "C2/m", "property": "plasma frequency and Fermi velocity", "method": {"name": "r²SCAN", "program": "The DFT code and BoltzTraP2 26.3.1", "known_error": "In our tests on 28 metals, its plasma frequencies missed the measured ones by 13% in the median and were mostly too high, most of all in the magnets Fe and FeSn, at 1.7 and 2.6 times the measured."}, "notes": ["BoltzTraP2 interpolated the bands from 2998 irreducible k-points. The sums over the Fermi surface are at 300 K, without spin–orbit coupling. The plasma frequency is Drude's, unscreened. All electrons are taken to have one mean free path λ, which isn't calculated. Correlations that make electrons heavier are left out."], "structure": {"cell": {"a": 12.367, "b": 4.68, "c": 17.042, "beta": 109.53}, "sites": [["Ba", "4i", 0.0348, 0, 0.2697], ["Ba", "4i", 0.1737, 0, 0.578], ["Ba", "4i", 0.3244, 0, 0.9002], ["Ag", "4i", 0.0617, 0, 0.942], ["Ag", "4i", 0.3319, 0, 0.2618], ["Ag", "4i", 0.4698, 0, 0.5775], ["Zn", "4i", 0.3953, 0, 0.1195]], "relaxed_in": "r²SCAN", "starting_structure": "a calculated one from the Alexandria database"}, "values": {"plasma_frequency_eV": 2.33, "rms_fermi_velocity_1e5_m_per_s": 3.35, "resistivity_times_mean_free_path_1e-16_ohm_m2": 33.3, "lowest_plasma_frequency_eV": 1.94, "highest_plasma_frequency_eV": 2.67, "resistivity_times_mean_free_path_along_best_axis_1e-16_ohm_m2": 26.4, "resistivity_times_mean_free_path_along_worst_axis_1e-16_ohm_m2": 43.7}, "ground_state": {"method": "r²SCAN", "program": "dft", "energy_above_hull_meV_per_atom": 15, "magnetic_order": "none"}, "notes_on_the_results": {"notes": ["The plasma frequency is 2.67 eV at 6° from c, 2.31 along b and 1.94 at 6° from the normal to the bc plane, with a root mean square of 2.33. On their own k-mesh, these sums have 0.61 states per eV and atom at the Fermi level.", "The resistivity times λ is 26.4 × 10⁻¹⁶ Ω m² at 3° from c, 34.3 along b and 43.7 at 3° from the normal to the bc plane, with a harmonic mean of 33.3."]}, "run_times": {"this_property": ["r²SCAN single point with band energies, 13 runs (14 atoms, 120 k-points): from 24 s (bands at 58 k-points) to 67 s (bands at 749 k-points) on 16 vCPUs (AMD EPYC), summing to 12 min.", "BoltzTraP2, band interpolation and Boltzmann transport, 5 runs (14 atoms, 9 bands): from 3 s (58 irreducible k-points) to 67 s (2,998 irreducible k-points) on 4 vCPUs (AMD EPYC), summing to 86 s.", "Together these used 3.2 vCPU-hours."]}}